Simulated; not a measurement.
{"formula": "InGa7N8", "space_group": "Cm", "property": "self-trapping of a carrier as a small polaron", "of": {"carrier": "hole"}, "method": {"name": "r²SCAN supercell at one k-point, searched from several distortions in PBEsol, with the carrier's self-interaction avoided by taking its energy from an orbital of the distorted, neutral cell and its forces from a run with a twentieth of it, and corrected for the cell's size", "program": "VASP 6.6.1, with our DFT code for the permittivities, and pydefect 0.10.1 for the correction", "known_error": "In 34 cases in oxides and halides, of which only three were free holes, it agreed with measurement on whether a carrier traps itself."}, "notes": ["Only a few of the crystal's bonds and sites were distorted, so a trap elsewhere isn't ruled out.", "The remaining notes are on the crystal's structure and ground state.", "The gap in r²SCAN is typically 20 to 30% too narrow, by our tests."], "structure": {"cell": {"a": 10.509, "b": 6.455, "c": 7.669, "beta": 133.15}, "sites": [["In", "2a", 0, 0, 0], ["Ga", "2a", 0.0865, 0, 0.6668], ["Ga", "2a", 0.501, 0, 0.0054], ["Ga", "2a", 0.578, 0, 0.6665], ["Ga", "4b", 0.2498, 0.2524, 0.5026], ["Ga", "4b", 0.3363, 0.2496, 0.1729], ["N", "2a", 0.2018, 0, 0.0009], ["N", "2a", 0.2747, 0, 0.6686], ["N", "2a", 0.69, 0, 0.0039], ["N", "2a", 0.7544, 0, 0.6489], ["N", "4b", 0.0246, 0.2636, 0.1807], ["N", "4b", 0.4376, 0.2522, 0.5038]], "relaxed_in": "r²SCAN", "starting_structure": "an ordered model of a disordered alloy, made by putting other elements into a structure from the Materials Project or the Crystallography Open Database and relaxing it with the learned potential PET-OMat"}, "values": {"trapping_energy_eV": 0.0}, "ground_state": {"method": "r²SCAN", "program": "our DFT code", "energy_above_hull_meV_per_atom": 30, "magnetic_order": "none"}, "notes_on_the_results": {"notes": ["The supercell has 64 atoms, and its images lie 10.0 Å apart. In that cell, at one mean-value k-point, away from Γ, VASP relaxed three starting distortions with PBEsol, in which none bound the hole, and then the likeliest of them with r²SCAN. In r²SCAN, at that k-point, the undistorted cell's highest filled orbital is 75% on N, 19% on Ga and 6% on In, counting only what lies within spheres about the atoms.", "No self-trapped hole was found. Held on a single N (one with 4 Ga neighbours), it costs 0.78 eV more than a free hole at the valence-band top, and is on the verge of spreading out. So the trapping energy is given as 0. A large polaron, wider than the cell, isn't ruled out.", "A starting distortion around a single atom was calculated for N, and for no other element. A lower state may have been missed, since the starting structures covered three of the six sites of N."]}, "run_times": {"this_property": ["Our DFT code, r²SCAN single point (16 atoms, 45 k-points): 10 s on 4 vCPUs (AMD EPYC).", "Our DFT code, r²SCAN DFPT Γ-point phonons, permittivity and Born charges with their ground state (16 atoms, 96 k-points, 336-point k-mesh for the density and further k-points of its own for the field's response): 2.1 min on 16 vCPUs (AMD EPYC).", "pydefect, finite-size charge corrections: 2 s on 4 vCPUs (Intel Xeon)."]}}